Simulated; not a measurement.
{"material": "amorphous SiO₂/largely crystalline HfO₂ with an oxide layer of 50% Al and 50% Ca", "family": "dipole layers between amorphous silica and largely crystalline hafnia", "design": {"dopant": "Ca", "codopant": "Al", "share": 50}, "added_cations_1e14_per_cm2": {"Al": 3.63, "Ca": 3.63}, "method": "Learned potentials made this structure. NEP89 quenched the two films, and PET-MAD relaxed them, and then, with every mass set to 25 u, melted the middle of the stack at 5000 K, held it at 3200 K for 4.5 ps, cooled it to 1400 K in 9 ps and then to 100 K, and relaxed it. r²SCAN at 500 eV (PAW, Γ point, dipole correction) then relaxed it for up to 12 steps, towards 0.12 eV/Å. Atoms tagged 0 stayed where the potentials put them, and those tagged 2 moved as one body. The undoped stacks' and crystalline oxides' values were calculated beforehand in the DFT code, with the same PAW files. A threshold shift is the vacuum step of a blank, which is the same stack with a layer of HfO₂, less this stack's.", "check_against_measurements": "This method missed its check: for six elements, differences between mean shifts were 0.32 V off, where 0.25 was allowed and predicting no change gives 0.44. That supports a large change's direction, and not its size. The other quantities are unchecked. Measured with Al alone, in other stacks: +40 mV for each 10¹⁴/cm² (Suarez-Segovia et al., IEEE Electron Device Letters), and +0.12 V for 0.56 nm of its oxide (Zheng et al., IEEE Transactions on Electron Devices, 2022). No measured shift was compared for Ca.", "limits": "There is no silicon channel, gate metal or fixed charge, and the layer was put at the interface by hand. The potentials have no explicit long-range electrostatics. PET-MAD's energies favour large dipoles more than r²SCAN's do, so it probably exaggerates differences between layers. The slab's free faces can set its gap. The melt's height is fixed by an assumed volume for each oxide, which the added thickness mostly repeats.", "note": "This is one small glass. Its step scatters from glass to glass by 0.6 to 1.2 V, depending on the layer, so only the mean of many is a prediction. A state's shares are as the DFT code divides it among the atoms, and another division would give other shares.", "zero_of_the_shifts": "The blank only adds HfO₂ to HfO₂, which should shift nothing, yet its vacuum step lies 0.26 ± 0.05 V from that of the stack with no layer, for an unknown cause. So the zero of these shifts is unsure by about that much, and those from the blank were mostly more negative than the measured ones.", "threshold_shift_of_all_cells_V": {"mean": -0.407, "standard_error": 0.08, "cells": 128, "mean_from_the_stack_with_no_layer": -0.143}, "r2SCAN": {"vacuum_step_hafnia_less_silica_eV": 0.054, "slab_gap_eV": 3.8, "highest_filled_state_shares": {"O": 0.94, "Si": 0.0, "Hf": 0.05, "Ca": 0.0, "Al": 0.01}, "lowest_empty_state_shares": {"O": 0.7, "Si": 0.26, "Hf": 0.01, "Ca": 0.02, "Al": 0.01}, "threshold_shift_V": -1.908, "largest_force_left_eV_per_angstrom": 0.069, "dopants": {"Al": {"effective_coordination_number": 4.25, "oxygen_bond_angstrom": 1.81, "share_of_its_oxygens_on_Si": 0.25, "share_of_its_oxygens_on_Hf": 0.75}, "Ca": {"effective_coordination_number": 4.62, "oxygen_bond_angstrom": 2.36, "share_of_its_oxygens_on_Si": 0.5, "share_of_its_oxygens_on_Hf": 0.62}}, "Si_O_Si_bridges": 44, "oxygens_on_one_Si": 8, "O_O_bonds": 0}, "structure_from_the_learned_potentials": {"cell_angstrom": [10.5, 10.5, 28.0], "elements": "O O O O O O O O O O Si O O Si O Si O Si Si Si O O Si O Si Si O O O O O O O O O Si Si Si Si O O O O Si Si Si Si O O O O O O Si O Si Si Si O Si Si O O O Si O O O O O O O Hf O O Hf O O O Hf Hf O Hf O Hf Hf Hf Hf O Hf O O Hf O O O Hf Hf Hf O O O O O O O O O O O O Hf Hf O Hf Hf O O O Hf O O Hf O O O O O Hf O O O O O O Hf O O Hf O O O O Hf Ca Al O Al O O Ca O Ca O O O Al O Ca O Al O", "tags": "000000101001100110010111001110000001011111110011010100101011101010111111111211222211112211212122112222211112221211221211111121212122122122112222111111111111111111", "positions_angstrom": [[5.554, 1.892, 6.046], [6.562, 4.452, 5.538], [10.26, 9.547, 7.483], [0.335, 1.472, 8.602], [4.855, 10.169, 7.41], [3.696, 0.195, 5.07], [8.396, 4.8, 11.711], [0.95, 10.071, 5.157], [0.975, 8.68, 12.76], [6.982, 8.707, 7.511], [5.445, 3.518, 6.34], [3.45, 8.378, 13.666], [4.668, 0.574, 11.183], [2.313, 3.588, 5.974], [0.058, 5.784, 7.749], [3.348, 7.666, 9.38], [0.137, 5.198, 12.737], [0.138, 5.9, 6.134], [1.889, 1.726, 8.206], [5.004, 8.844, 13.593], [4.656, 7.613, 8.316], [1.863, 7.291, 8.81], [1.889, 8.234, 14.119], [8.116, 3.75, 9.289], [2.177, 0.62, 5.53], [10.296, 10.442, 8.812], [6.525, 3.053, 11.272], [2.124, 0.257, 11.731], [8.958, 2.205, 11.315], [8.821, 9.131, 5.453], [3.919, 3.954, 5.882], [5.776, 3.847, 7.93], [0.394, 7.495, 5.785], [2.238, 0.575, 7.138], [6.264, 9.827, 5.27], [5.884, 9.994, 11.161], [7.304, 8.705, 5.898], [3.226, 0.249, 10.515], [0.751, 6.117, 9.203], [10.487, 4.512, 15.635], [8.85, 0.164, 9.552], [6.227, 5.363, 10.049], [3.334, 9.238, 9.886], [2.918, 5.144, 10.974], [7.601, 5.665, 5.98], [6.919, 4.729, 8.734], [8.702, 0.63, 11.088], [5.549, 8.713, 12.07], [7.612, 5.646, 7.603], [3.563, 6.629, 10.604], [9.173, 5.46, 5.534], [9.839, 10.435, 12.045], [2.057, 3.175, 7.521], [10.387, 9.056, 5.941], [0.627, 9.62, 9.994], [5.102, 0.3, 5.926], [5.502, 4.362, 11.147], [5.566, 8.991, 8.276], [1.64, 4.958, 9.965], [0.802, 9.822, 11.61], [8.071, 3.471, 10.872], [7.103, 7.134, 5.443], [5.412, 4.894, 12.645], [1.957, 2.213, 5.108], [9.57, 5.996, 11.874], [1.336, 4.87, 5.624], [6.117, 9.476, 9.688], [8.768, 7.119, 12.703], [4.041, 4.017, 10.55], [10.118, 6.464, 10.356], [2.835, 1.416, 9.48], [7.238, 0.253, 11.671], [6.617, 9.974, 15.951], [10.104, 2.418, 17.059], [5.049, 10.406, 18.84], [1.322, 7.458, 21.398], [8.336, 7.04, 19.224], [3.638, 4.219, 17.203], [8.321, 6.093, 22.874], [10.072, 4.793, 22.502], [4.824, 2.209, 21.401], [4.824, 6.09, 22.87], [10.226, 5.903, 18.788], [8.347, 1.956, 19.34], [1.734, 3.54, 16.712], [8.535, 8.501, 17.736], [6.57, 10.042, 22.5], [6.574, 4.797, 22.501], [6.586, 3.346, 18.01], [6.465, 1.381, 18.618], [6.57, 8.57, 21.108], [1.353, 4.73, 18.354], [1.321, 2.208, 21.402], [1.418, 7.218, 19.218], [1.32, 8.898, 22.923], [8.32, 0.84, 22.877], [5.514, 3.721, 16.294], [3.284, 5.747, 18.78], [10.07, 10.044, 22.501], [3.073, 3.319, 21.116], [10.072, 3.32, 21.114], [8.319, 8.899, 22.92], [4.825, 3.65, 22.927], [6.154, 5.707, 17.101], [1.286, 1.794, 19.289], [4.707, 2.898, 14.528], [4.508, 9.192, 16.329], [4.818, 0.84, 22.873], [10.072, 8.569, 21.111], [3.072, 8.571, 21.111], [4.674, 2.208, 19.332], [8.321, 7.458, 21.395], [3.169, 0.995, 18.815], [3.122, 7.017, 17.053], [4.821, 7.458, 21.396], [3.073, 4.793, 22.503], [5.794, 1.362, 16.54], [1.322, 6.089, 22.871], [8.806, 4.715, 17.999], [6.761, 5.175, 18.91], [2.775, 4.996, 12.558], [2.552, 1.717, 16.978], [5.003, 7.097, 16.198], [2.309, 4.071, 14.81], [8.323, 3.65, 22.927], [10.356, 9.699, 18.012], [10.069, 6.041, 20.915], [7.804, 10.47, 17.72], [8.322, 2.207, 21.402], [8.27, 8.487, 15.837], [1.321, 3.647, 22.93], [3.064, 0.792, 20.916], [5.956, 7.878, 14.499], [3.072, 6.042, 20.916], [10.067, 0.791, 20.917], [1.44, 8.362, 17.393], [4.821, 8.898, 22.924], [6.569, 0.792, 20.916], [10.002, 1.128, 18.588], [4.522, 7.448, 19.22], [1.319, 0.839, 22.875], [6.573, 6.042, 20.913], [6.574, 3.32, 21.113], [3.07, 10.045, 22.501], [7.124, 5.79, 13.848], [3.911, 4.419, 13.866], [5.219, 10.372, 14.06], [9.051, 3.802, 16.445], [6.357, 8.292, 17.46], [1.581, 9.221, 15.382], [3.56, 0.594, 15.381], [2.76, 9.568, 18.278], [9.125, 9.034, 13.932], [4.905, 4.873, 19.402], [7.789, 0.235, 14.563], [10.201, 7.226, 17.29], [0.974, 5.135, 14.248], [7.538, 3.813, 15.397], [6.573, 1.846, 13.709], [4.85, 5.436, 15.026], [4.597, 8.899, 18.201], [1.445, 6.792, 14.559]]}, "structure_after_r2SCAN": {"cell_angstrom": [10.5, 10.5, 28.0], "elements": "O O O O O O O O O O Si O O Si O Si O Si Si Si O O Si O Si Si O O O O O O O O O Si Si Si Si O O O O Si Si Si Si O O O O O O Si O Si Si Si O Si Si O O O Si O O O O O O O Hf O O Hf O O O Hf Hf O Hf O Hf Hf Hf Hf O Hf O O Hf O O O Hf Hf Hf O O O O O O O O O O O O Hf Hf O Hf Hf O O O Hf O O Hf O O O O O Hf O O O O O O Hf O O Hf O O O O Hf Ca Al O Al O O Ca O Ca O O O Al O Ca O Al O", "tags": "000000101001100110010111001110000001011111110011010100101011101010111111111211222211112211212122112222211112221211221211111121212122122122112222111111111111111111", "positions_angstrom": [[5.554, 1.892, 6.046], [6.562, 4.452, 5.538], [10.26, 9.547, 7.483], [0.335, 1.472, 8.602], [4.855, 10.169, 7.41], [3.696, 0.195, 5.07], [8.423, 4.914, 11.666], [0.95, 10.071, 5.157], [0.972, 8.757, 12.718], [6.982, 8.707, 7.511], [5.445, 3.518, 6.34], [3.442, 8.574, 13.637], [4.699, 0.665, 11.097], [2.313, 3.588, 5.974], [0.058, 5.784, 7.749], [3.336, 7.717, 9.357], [0.141, 5.408, 12.704], [0.138, 5.9, 6.134], [1.889, 1.726, 8.206], [4.987, 9.054, 13.556], [4.656, 7.613, 8.316], [1.863, 7.338, 8.76], [1.887, 8.395, 14.093], [8.104, 3.756, 9.291], [2.177, 0.62, 5.53], [10.296, 10.442, 8.812], [6.534, 3.171, 11.319], [2.144, 0.318, 11.685], [8.972, 2.293, 11.308], [8.821, 9.131, 5.453], [3.919, 3.954, 5.882], [5.776, 3.847, 7.93], [0.394, 7.495, 5.785], [2.238, 0.575, 7.138], [6.264, 9.827, 5.27], [5.91, 10.083, 11.121], [7.304, 8.705, 5.898], [3.253, 0.299, 10.482], [0.749, 6.179, 9.188], [10.445, 4.766, 15.586], [8.855, 0.209, 9.537], [6.232, 5.42, 10.014], [3.341, 9.295, 9.836], [2.908, 5.215, 10.95], [7.601, 5.665, 5.98], [6.919, 4.729, 8.734], [8.72, 0.721, 11.062], [5.525, 8.83, 12.04], [7.612, 5.646, 7.603], [3.532, 6.707, 10.596], [9.173, 5.46, 5.534], [9.878, 10.552, 12.006], [2.057, 3.175, 7.521], [10.387, 9.056, 5.941], [0.635, 9.629, 9.977], [5.102, 0.3, 5.926], [5.502, 4.472, 11.153], [5.566, 8.991, 8.276], [1.633, 5.02, 9.942], [0.816, 9.891, 11.579], [8.081, 3.562, 10.89], [7.103, 7.134, 5.443], [5.402, 5.068, 12.618], [1.957, 2.213, 5.108], [9.55, 6.15, 11.833], [1.336, 4.87, 5.624], [6.136, 9.512, 9.664], [8.724, 7.281, 12.625], [4.051, 4.101, 10.544], [10.115, 6.578, 10.308], [2.858, 1.468, 9.454], [7.263, 0.329, 11.63], [6.596, 10.22, 15.894], [10.069, 2.689, 16.992], [5.027, 10.692, 18.736], [1.286, 7.786, 21.305], [8.303, 7.334, 19.142], [3.589, 4.48, 17.159], [8.286, 6.421, 22.781], [10.036, 5.121, 22.41], [4.788, 2.537, 21.308], [4.788, 6.418, 22.778], [10.183, 6.19, 18.713], [8.322, 2.254, 19.25], [1.675, 3.777, 16.694], [8.51, 8.773, 17.661], [6.534, 10.37, 22.407], [6.539, 5.125, 22.408], [6.547, 3.629, 17.952], [6.444, 1.661, 18.543], [6.535, 8.897, 21.016], [1.309, 5.024, 18.298], [1.285, 2.535, 21.31], [1.367, 7.52, 19.138], [1.285, 9.226, 22.83], [8.284, 1.168, 22.785], [5.452, 3.979, 16.27], [3.242, 6.03, 18.716], [10.034, 10.372, 22.408], [3.037, 3.647, 21.024], [10.036, 3.647, 21.022], [8.283, 9.227, 22.828], [4.79, 3.978, 22.835], [6.112, 5.975, 17.036], [1.255, 2.119, 19.184], [4.672, 3.113, 14.495], [4.482, 9.471, 16.232], [4.783, 1.168, 22.78], [10.036, 8.897, 21.018], [3.036, 8.898, 21.018], [4.643, 2.493, 19.233], [8.286, 7.785, 21.303], [3.142, 1.273, 18.736], [3.083, 7.299, 16.992], [4.785, 7.786, 21.304], [3.037, 5.121, 22.41], [5.79, 1.641, 16.44], [1.287, 6.417, 22.779], [8.767, 5.001, 17.921], [6.707, 5.465, 18.854], [2.746, 5.08, 12.526], [2.53, 1.97, 16.889], [4.956, 7.352, 16.144], [2.273, 4.241, 14.788], [8.287, 3.978, 22.835], [10.328, 9.981, 17.946], [10.033, 6.369, 20.823], [7.778, 10.738, 17.646], [8.286, 2.535, 21.31], [8.234, 8.722, 15.77], [1.286, 3.975, 22.838], [3.029, 1.12, 20.824], [5.948, 8.109, 14.467], [3.036, 6.37, 20.824], [10.032, 1.119, 20.825], [1.399, 8.647, 17.342], [4.786, 9.226, 22.831], [6.533, 1.12, 20.824], [9.974, 1.406, 18.533], [4.496, 7.743, 19.13], [1.283, 1.167, 22.782], [6.538, 6.37, 20.82], [6.539, 3.648, 21.021], [3.035, 10.373, 22.408], [7.077, 6.018, 13.848], [3.872, 4.61, 13.85], [5.214, 10.596, 13.958], [9.006, 4.067, 16.387], [6.323, 8.564, 17.378], [1.516, 9.417, 15.299], [3.565, 0.922, 15.27], [2.737, 9.851, 18.2], [9.113, 9.222, 13.892], [4.862, 5.165, 19.347], [7.793, 0.45, 14.502], [10.165, 7.502, 17.206], [0.964, 5.319, 14.216], [7.501, 4.074, 15.329], [6.603, 2.121, 13.761], [4.793, 5.676, 14.973], [4.552, 9.189, 18.106], [1.513, 6.939, 14.537]]}, "run_times": ["melt and quench of 2 cells with the learned potential PET-MAD, 64 runs (162 atoms): 1,917 to 4,628 s each on 4 vCPUs (AMD EPYC, Intel Xeon).", "r²SCAN relaxation, 128 runs (162 atoms): 103 to 1,247 s each on 16 vCPUs (AMD EPYC, Intel Xeon).", "HSE06 single point, 4 runs (162 atoms): 404 to 486 s each on 16 vCPUs (AMD EPYC)."]}